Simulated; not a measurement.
{"formula": "SrZn2Sb2", "space_group": "P-3m1", "property": "Raman spectrum", "method": {"name": "harmonic modes at Γ, from force constants by displacements in r²SCAN+rVV10", "program": "The DFT code, with our own scripts for the modes and their symmetries", "known_error": "In our tests on 8 metals, half of 23 measured Raman lines were met within 2.1%, but three were 13 to 15% off."}, "notes": ["Only a few kinds of bond are examined in naming a mode's motion, so it may also stretch others.", "The lines' areas aren't calculated.", "The k-points can move a metal's low modes far: in our tests a denser mesh raised one by half in one metal, and made a large imaginary one real in another.", "The values leave out spin–orbit coupling."], "caution": "Some of these results are doubtful; see the notes after them.", "values": {"lines_allowed_by_symmetry": 4, "strongest_line_cm-1": null, "strongest_line_percent_of_area": null, "strongest_line_efficiency_1e-9_per_cm_per_sr": null, "total_efficiency_1e-9_per_cm_per_sr": null, "lines": [{"frequency_cm-1": 42, "symmetry": "Eg", "kinetic_energy_and_motion": "Sb 61%, Zn 39%"}, {"frequency_cm-1": 98, "symmetry": "A1g", "kinetic_energy_and_motion": "Zn 79%, Sb 21%"}, {"frequency_cm-1": 141, "symmetry": "A1g", "kinetic_energy_and_motion": "Sb 79%, Zn 21%; stretches Zn–Sb"}, {"frequency_cm-1": 172, "symmetry": "Eg", "kinetic_energy_and_motion": "Zn 61%, Sb 39%; stretches Zn–Sb"}], "optical_modes_by_where_symmetry_allows_them": {"Raman": "2A1g + 2Eg", "infrared": "2A2u + 2Eu"}}, "structure": {"cell": {"a": 4.486, "c": 7.684}, "sites": [["Sr", "1a", 0, 0, 0], ["Zn", "2d", "1/3", "2/3", 0.3669], ["Sb", "2d", "1/3", "2/3", 0.729]], "relaxed_in": "r²SCAN+rVV10", "starting_structure": "a measured one from the Crystallography Open Database"}, "ground_state": {"method": "r²SCAN+rVV10", "program": "dft", "energy_above_hull_meV_per_atom": 0, "magnetic_order": "none"}, "notes_on_the_results": {"notes": ["In r²SCAN+rVV10 the crystal has no gap, so any laser would be in resonance.", "In its harmonic spectrum, by frozen waves, a mode at Γ or on the zone's boundary is too soft, beside the calculation's noise, to be sure of its frequency or that it's real.", "The remaining notes are on the crystal's structure and ground state.", "Learned potentials relaxed some other structures of this formula and put them higher, and DFT didn't calculate them, so one may still be lower.", "The ground state's bands, in r²SCAN+rVV10, touch or overlap only slightly, and that functional can close a real gap."]}, "run_times": {"this_property": ["r²SCAN+rVV10 finite-difference Γ-point phonons with their ground state (5 atoms, 847 k-points): 77 s on 16 vCPUs (AMD EPYC)."]}}